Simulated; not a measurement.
{"material": "amorphous SiO₂/largely crystalline HfO₂ with an oxide layer of 75% Ca and 25% P", "family": "dipole layers between amorphous silica and largely crystalline hafnia", "design": {"dopant": "P", "codopant": "Ca", "share": 75}, "added_cations_1e14_per_cm2": {"Ca": 5.44, "P": 1.81}, "method": "Learned potentials made this structure. NEP89 quenched the two films, and PET-MAD relaxed them, and then, with every mass set to 25 u, melted the middle of the stack at 5000 K, held it at 3200 K for 4.5 ps, cooled it to 1400 K in 9 ps and then to 100 K, and relaxed it. r²SCAN at 500 eV (PAW, Γ point, dipole correction) then relaxed it for up to 12 steps, towards 0.12 eV/Å. Atoms tagged 0 stayed where the potentials put them, and those tagged 2 moved as one body. The undoped stacks' and crystalline oxides' values were calculated beforehand in the DFT code, with the same PAW files. A threshold shift is the vacuum step of a blank, which is the same stack with a layer of HfO₂, less this stack's. In trials with P alone, no chain of bonds joined the silica to the hafnia in 3 of 16 cells. The shift of such a cell is that of two separate faces with the oxide between them, and not of a bonded gate stack.", "check_against_measurements": "This method missed its check: for six elements, differences between mean shifts were 0.32 V off, where 0.25 was allowed and predicting no change gives 0.44. That supports a large change's direction, and not its size. The other quantities are unchecked. No measured shift was compared for Ca. No measured shift was compared for P.", "limits": "There is no silicon channel, gate metal or fixed charge, and the layer was put at the interface by hand. The potentials have no explicit long-range electrostatics. PET-MAD's energies favour large dipoles more than r²SCAN's do, so it probably exaggerates differences between layers. The slab's free faces can set its gap. The melt's height is fixed by an assumed volume for each oxide, which the added thickness mostly repeats.", "note": "This is one small glass. Its step scatters from glass to glass by 0.6 to 1.2 V, depending on the layer, so only the mean of many is a prediction. A state's shares are as the DFT code divides it among the atoms, and another division would give other shares.", "zero_of_the_shifts": "The blank only adds HfO₂ to HfO₂, which should shift nothing, yet its vacuum step lies 0.26 ± 0.05 V from that of the stack with no layer, for an unknown cause. So the zero of these shifts is unsure by about that much, and those from the blank were mostly more negative than the measured ones.", "threshold_shift_of_all_cells_V": {"mean": -0.69, "standard_error": 0.088, "cells": 128, "mean_from_the_stack_with_no_layer": -0.425}, "r2SCAN": {"vacuum_step_hafnia_less_silica_eV": -2.853, "slab_gap_eV": 3.099, "highest_filled_state_shares": {"O": 0.93, "Si": 0.05, "Hf": 0.0, "Ca": 0.02, "P": 0.0}, "lowest_empty_state_shares": {"O": 0.42, "Si": 0.0, "Hf": 0.58, "Ca": 0.0, "P": 0.0}, "threshold_shift_V": 1.762, "largest_force_left_eV_per_angstrom": 0.119, "dopants": {"Ca": {"effective_coordination_number": 4.74, "oxygen_bond_angstrom": 2.321, "share_of_its_oxygens_on_Si": 0.58, "share_of_its_oxygens_on_Hf": 0.54}, "P": {"effective_coordination_number": 3.92, "oxygen_bond_angstrom": 1.538, "share_of_its_oxygens_on_Si": 0.12, "share_of_its_oxygens_on_Hf": 0.62}}, "Si_O_Si_bridges": 42, "oxygens_on_one_Si": 12, "O_O_bonds": 0}, "structure_from_the_learned_potentials": {"cell_angstrom": [10.5, 10.5, 29.0], "elements": "O O O Si O O Si Si O O O O O O Si O O Si Si O O O Si O O Si Si Si Si O O O Si Si O O O O O O O O O Si O Si O O O O O O Si Si Si O Si O Si O Si O O Si O Si Si O O O O O O O Hf Hf O O O Hf O O O Hf O Hf Hf O O O O Hf O Hf O O Hf O Hf O Hf O O Hf O Hf O O O O O O Hf O O O O Hf Hf Hf O O O O O Hf O Hf O O O Hf Hf Hf O O Hf O Hf O O O O O Ca O O O O O O Ca Ca O O O Ca P Ca O Ca O P", "tags": "0101010001001100011110011111000000101000011100110011001110000000111100112121111221111222211111112111122221221222211122112221111212112112212211211111111111111111111", "positions_angstrom": [[1.491, 1.993, 8.746], [2.373, 3.99, 10.55], [9.067, 2.102, 5.24], [4.939, 9.051, 11.572], [9.126, 8.83, 7.398], [2.851, 6.056, 12.097], [10.117, 4.784, 8.122], [3.852, 3.66, 6.409], [1.049, 8.034, 7.465], [5.003, 8.522, 10.049], [8.272, 7.332, 5.398], [5.706, 0.946, 7.967], [7.195, 2.138, 9.678], [0.403, 10.14, 8.762], [5.2, 6.271, 7.024], [8.322, 10.027, 5.203], [3.523, 3.583, 7.969], [0.799, 0.829, 9.705], [3.035, 4.46, 12.065], [7.068, 5.899, 13.724], [9.359, 9.408, 11.583], [2.605, 4.09, 5.497], [10.39, 8.672, 8.4], [1.902, 0.352, 10.813], [8.906, 6.875, 11.995], [7.322, 1.086, 13.796], [8.644, 0.204, 11.004], [8.659, 5.938, 13.305], [1.323, 4.971, 5.871], [8.034, 4.657, 5.594], [4.728, 7.453, 6.018], [4.507, 6.543, 8.471], [7.152, 0.854, 8.718], [3.943, 8.838, 6.314], [2.558, 7.598, 9.975], [4.949, 4.838, 6.319], [10.118, 4.705, 9.684], [9.481, 3.463, 7.418], [6.614, 1.457, 5.521], [8.233, 0.871, 7.499], [0.058, 4.29, 5.132], [7.705, 10.192, 9.763], [4.589, 4.096, 12.359], [3.881, 7.882, 9.1], [1.112, 4.947, 7.5], [1.286, 8.006, 5.852], [9.919, 1.257, 10.54], [3.754, 2.027, 10.218], [4.82, 10.1, 5.887], [6.773, 6.34, 7.285], [9.267, 4.466, 13.02], [10.049, 7.794, 9.7], [9.26, 3.594, 5.801], [5.319, 1.043, 6.377], [2.762, 2.977, 9.279], [3.492, 8.545, 12.249], [3.268, 0.967, 11.426], [9.29, 6.03, 7.482], [9.034, 8.709, 5.773], [0.013, 8.662, 5.124], [8.076, 6.075, 6.401], [2.578, 8.879, 5.463], [1.52, 6.485, 5.374], [8.101, 0.973, 5.876], [6.165, 8.669, 12.441], [2.411, 7.508, 11.594], [9.907, 7.928, 11.312], [0.881, 7.774, 11.987], [3.565, 8.89, 7.893], [4.25, 2.17, 5.981], [4.693, 0.18, 11.474], [7.787, 0.9, 12.217], [6.936, 5.381, 23.17], [0.518, 2.047, 18.042], [4.224, 5.618, 23.27], [3.119, 8.773, 19.39], [10.212, 0.208, 16.031], [1.874, 10.461, 19.553], [7.757, 2.173, 17.959], [4.34, 1.716, 23.309], [8.248, 0.267, 23.312], [8.683, 1.522, 14.683], [5.388, 3.817, 19.767], [9.071, 8.694, 19.264], [3.052, 1.466, 12.936], [7.005, 7.309, 22.483], [1.442, 3.574, 21.7], [5.302, 7.331, 23.703], [0.022, 3.499, 23.289], [2.386, 5.798, 18.023], [4.706, 6.028, 14.893], [9.212, 5.413, 19.621], [4.708, 4.855, 17.666], [9.222, 2.013, 19.303], [8.299, 1.245, 20.927], [9.405, 6.451, 14.667], [9.598, 9.089, 23.105], [0.144, 5.21, 21.376], [3.974, 5.344, 19.508], [7.876, 3.774, 20.132], [1.249, 3.947, 18.167], [8.064, 8.067, 23.876], [8.351, 6.191, 21.339], [9.214, 5.118, 22.863], [5.731, 1.965, 21.876], [1.195, 0.245, 17.528], [2.754, 2.125, 22.227], [4.934, 5.406, 21.455], [9.607, 10.495, 18.719], [2.37, 5.031, 22.707], [3.019, 0.008, 23.469], [8.523, 9.022, 21.394], [6.426, 3.887, 21.721], [10.284, 3.719, 19.581], [3.428, 9.582, 21.196], [2.444, 3.987, 19.898], [10.297, 6.778, 23.349], [4.213, 8.945, 22.939], [5.826, 4.345, 14.319], [2.591, 2.29, 14.715], [4.671, 3.666, 23.784], [5.532, 0.026, 23.429], [8.059, 3.306, 22.768], [1.836, 8.696, 17.75], [7.619, 5.681, 18.414], [6.628, 3.957, 18.137], [1.931, 3.774, 16.27], [9.425, 1.81, 22.646], [4.139, 3.49, 15.179], [0.246, 0.361, 23.257], [2.467, 0.912, 16.205], [3.39, 5.262, 16.138], [6.868, 0.126, 21.804], [0.768, 7.053, 17.221], [0.477, 2.322, 14.8], [2.917, 7.359, 23.165], [1.727, 0.229, 21.736], [9.416, 8.033, 17.358], [1.334, 6.836, 21.958], [5.838, 8.78, 21.536], [0.358, 1.783, 21.142], [10.342, 7.213, 19.67], [0.876, 8.805, 22.072], [10.276, 5.283, 17.623], [10.338, 3.528, 11.365], [0.091, 0.204, 13.502], [6.155, 8.022, 16.776], [4.742, 9.552, 18.301], [1.737, 6.456, 15.627], [7.056, 8.822, 18.927], [2.702, 7.015, 20.349], [5.698, 8.056, 14.387], [7.941, 0.202, 16.64], [6.818, 4.278, 16.097], [6.435, 2.44, 13.667], [6.777, 10.383, 14.703], [5.904, 2.419, 11.327], [10.19, 1.0, 14.661], [7.916, 6.392, 16.297], [4.954, 7.29, 18.981], [0.377, 4.73, 14.652], [2.001, 3.896, 13.212], [5.75, 8.38, 18.199]]}, "structure_after_r2SCAN": {"cell_angstrom": [10.5, 10.5, 29.0], "elements": "O O O Si O O Si Si O O O O O O Si O O Si Si O O O Si O O Si Si Si Si O O O Si Si O O O O O O O O O Si O Si O O O O O O Si Si Si O Si O Si O Si O O Si O Si Si O O O O O O O Hf Hf O O O Hf O O O Hf O Hf Hf O O O O Hf O Hf O O Hf O Hf O Hf O O Hf O Hf O O O O O O Hf O O O O Hf Hf Hf O O O O O Hf O Hf O O O Hf Hf Hf O O Hf O Hf O O O O O Ca O O O O O O Ca Ca O O O Ca P Ca O Ca O P", "tags": "0101010001001100011110011111000000101000011100110011001110000000111100112121111221111222211111112111122221221222211122112221111212112112212211211111111111111111111", "positions_angstrom": [[1.491, 1.993, 8.746], [2.307, 4.142, 10.391], [9.067, 2.102, 5.24], [5.006, 9.096, 11.522], [9.126, 8.83, 7.398], [2.557, 6.15, 12.129], [10.117, 4.784, 8.122], [3.852, 3.66, 6.409], [1.049, 8.034, 7.465], [5.08, 8.45, 10.058], [8.272, 7.332, 5.398], [5.706, 0.946, 7.967], [7.255, 2.161, 9.633], [0.443, 10.133, 8.744], [5.2, 6.271, 7.024], [8.322, 10.027, 5.203], [3.523, 3.583, 7.969], [0.783, 0.836, 9.682], [2.891, 4.592, 11.895], [7.078, 6.003, 13.49], [9.254, 9.511, 11.62], [2.605, 4.09, 5.497], [10.39, 8.672, 8.4], [1.89, 0.414, 10.814], [9.014, 6.96, 11.939], [7.173, 1.399, 13.625], [8.582, 0.298, 10.965], [8.67, 6.038, 13.206], [1.323, 4.971, 5.871], [8.034, 4.657, 5.594], [4.728, 7.453, 6.018], [4.507, 6.543, 8.471], [7.152, 0.854, 8.718], [3.943, 8.838, 6.314], [2.595, 7.681, 10.001], [4.949, 4.838, 6.319], [10.09, 4.697, 9.683], [9.481, 3.463, 7.418], [6.614, 1.457, 5.521], [8.233, 0.871, 7.499], [0.058, 4.29, 5.132], [7.645, 10.19, 9.765], [4.471, 4.35, 12.146], [3.914, 7.892, 9.096], [1.112, 4.947, 7.5], [1.286, 8.006, 5.852], [9.872, 1.275, 10.432], [3.705, 2.144, 10.228], [4.82, 10.1, 5.887], [6.773, 6.34, 7.285], [9.276, 4.567, 12.943], [10.072, 7.856, 9.731], [9.26, 3.594, 5.801], [5.319, 1.043, 6.377], [2.705, 3.029, 9.238], [3.558, 8.586, 12.275], [3.283, 1.014, 11.375], [9.29, 6.03, 7.482], [9.034, 8.709, 5.773], [0.013, 8.662, 5.124], [8.076, 6.075, 6.401], [2.578, 8.879, 5.463], [1.52, 6.485, 5.374], [8.101, 0.973, 5.876], [6.135, 8.818, 12.549], [2.385, 7.651, 11.604], [9.93, 8.1, 11.317], [0.91, 8.135, 11.995], [3.565, 8.89, 7.893], [4.25, 2.17, 5.981], [4.678, 0.191, 11.291], [7.696, 1.048, 12.116], [6.783, 5.622, 22.812], [0.389, 2.287, 17.705], [4.071, 5.86, 22.912], [2.881, 8.972, 19.038], [10.151, 0.304, 15.637], [1.679, 10.674, 19.221], [7.634, 2.392, 17.626], [4.188, 1.957, 22.951], [8.095, 0.508, 22.954], [8.56, 1.741, 14.52], [5.245, 4.042, 19.435], [8.876, 8.943, 18.901], [3.169, 1.483, 12.906], [6.853, 7.55, 22.125], [1.289, 3.816, 21.342], [5.15, 7.572, 23.344], [-0.131, 3.74, 22.931], [2.256, 6.068, 17.679], [4.667, 6.381, 14.684], [9.069, 5.659, 19.252], [4.621, 5.169, 17.37], [9.097, 2.254, 18.948], [8.151, 1.484, 20.573], [9.356, 6.58, 14.61], [9.446, 9.33, 22.747], [-0.01, 5.459, 21.018], [3.831, 5.6, 19.17], [7.745, 4.024, 19.776], [1.136, 4.207, 17.858], [7.912, 8.308, 23.518], [8.198, 6.432, 20.98], [9.062, 5.359, 22.505], [5.578, 2.206, 21.518], [1.052, 0.478, 17.209], [2.602, 2.366, 21.869], [4.782, 5.647, 21.097], [9.46, 10.729, 18.368], [2.217, 5.272, 22.348], [2.866, 0.249, 23.111], [8.37, 9.263, 21.036], [6.273, 4.128, 21.363], [10.155, 3.967, 19.241], [3.249, 9.786, 20.836], [2.327, 4.225, 19.565], [10.145, 7.019, 22.991], [4.061, 9.186, 22.581], [5.701, 4.634, 14.014], [2.539, 2.483, 14.532], [4.519, 3.907, 23.426], [5.379, 0.267, 23.071], [7.906, 3.547, 22.41], [1.58, 8.895, 17.397], [7.486, 5.934, 18.046], [6.507, 4.186, 17.807], [1.897, 4.006, 16.02], [9.273, 2.051, 22.288], [4.028, 3.78, 14.899], [0.094, 0.602, 22.898], [2.446, 1.085, 15.995], [3.304, 5.551, 15.851], [6.715, 0.367, 21.445], [0.486, 7.303, 16.734], [0.384, 2.553, 14.785], [2.764, 7.6, 22.807], [1.575, 0.47, 21.378], [9.123, 8.319, 16.984], [1.181, 7.077, 21.6], [5.686, 9.021, 21.178], [0.207, 2.029, 20.786], [10.154, 7.475, 19.282], [0.723, 9.046, 21.714], [10.179, 5.524, 17.289], [10.274, 3.473, 11.341], [-0.0, 0.779, 13.108], [5.924, 8.414, 16.496], [4.477, 9.87, 18.008], [1.647, 6.697, 15.266], [6.84, 9.224, 18.62], [2.528, 7.22, 20.009], [5.008, 8.735, 14.354], [7.84, 0.33, 16.362], [6.65, 4.496, 15.809], [6.385, 2.784, 13.364], [6.463, 10.827, 14.575], [5.847, 2.707, 11.084], [10.082, 1.299, 14.412], [7.527, 6.707, 15.894], [4.782, 7.612, 18.684], [0.34, 4.867, 14.486], [1.879, 3.864, 12.97], [5.533, 8.746, 17.925]]}, "run_times": ["melt and quench of 2 cells with the learned potential PET-MAD, 64 runs (163 atoms): 2,156 to 5,299 s each on 4 vCPUs (AMD EPYC, Intel Xeon).", "r²SCAN relaxation, 128 runs (163 atoms): 114 to 1,486 s each on 16 vCPUs (AMD EPYC, Intel Xeon).", "HSE06 single point, 4 runs (163 atoms): 415 to 686 s each on 16 vCPUs (AMD EPYC, Intel Xeon)."]}